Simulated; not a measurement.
{"material": "amorphous Y₀.₉Al₀.₁O₁.₅ on Ge", "family": "amorphous insulators on silicon, germanium and other cubic channels", "design": {"channel": "Ge", "host": "Y", "guest": "Al", "share": 0.1, "nitrogen": 0}, "what": "one cell of amorphous Y₀.₉Al₀.₁O₁.₅", "formula": "Al4Y36O60", "method": "Quenched from the melt with the learned potential PET-MAD, which also gave the vibrations, and relaxed with its cell in r²SCAN (our DFT code). The gap with vibrations is from one snapshot, so its difference from the gap at rest is noisy. A gap is at Γ. It passes over one filled level for every 20 anions, and up to as many empty ones that are spread over fewer than ten atoms. The optical permittivity is from r²SCAN in VASP.", "check_against_measurements": {"summary": "This method failed its check, against internal photoemission from one group on 12 channels and photoemission from seven groups on silicon. Between channels, a change in the insulator's conduction edge over the channel's valence edge was 0.68 eV off (root mean square), where 0.5 was allowed and predicting no change gives 0.70. A change of insulator was 0.69 eV off for electrons, against 0.64, and 0.87 for holes, against 0.92. Without silica, both were about twice as far off as predicting no change. Against internal photoemission, the conduction edges of insulators other than silica lay 0.5 eV too low on silicon, on average, and 0.5 eV too high on germanium. Barriers for holes were 0.7 eV too high on average, and Al₂O₃'s and HfO₂'s on silicon 0.9 to 2.3 eV too high. Nine of the alloy channels weren't compared, SiGe among them. The channel's gap, which the barrier for electrons subtracts, is unchecked, as are the density, the permittivity and the bonds.", "properties": {}}, "caveats": ["By our own rule, a cell is partly crystallised if its cations' strongest Bragg peak is over half a perfect crystal's. Glassy ones have 0.15 to 0.4 of it, and some lie between.", "The hybrid's gaps of these glasses can miss those of real films by about 2 eV either way. Silica's is 9.9 eV against a measured 8.9 (Afanas'ev and Stesmans, 2000)."], "quench_ps": 13.8, "partly_crystallised": false, "density_g_cm3": 4.725, "optical_permittivity_zz": 3.615, "gap_ev": {"r2scan": 3.495, "hse06": 4.48, "dielectric_dependent_pbe0": 5.445, "dielectric_dependent_pbe0_with_vibrations": 5.487}, "cations": {"Al": {"anions_around": 4.0, "median_bond_angstrom": 1.769}, "Y": {"anions_around": 6.278, "median_bond_angstrom": 2.291}}, "largest_force_left_ev_angstrom": 0.038, "structure_from_learned_potential": {"lattice_angstrom": [[11.428, 0.0, 0.0], [0.0, 11.428, 0.0], [0.0, 0.0, 11.428]], "sites_fractional": [["Al", 0.0736, 0.727, 0.9725], ["Y", 0.4782, 0.7997, 0.4644], ["Al", 0.6957, 0.2655, 0.9456], ["Y", 0.4204, 0.5454, 0.6434], ["Y", 0.6477, 0.4228, 0.4712], ["O", 0.5451, 0.7296, 0.2956], ["O", 0.8466, 0.9076, 0.7958], ["Y", 0.4208, 0.5566, 0.298], ["O", 0.9759, 0.3907, 0.8338], ["O", 0.0093, 0.1344, 0.7802], ["O", 0.0903, 0.7646, 0.1241], ["O", 0.1581, 0.6048, 0.9246], ["O", 0.0693, 0.8967, 0.3304], ["Y", 0.2013, 0.2498, 0.2145], ["O", 0.4377, 0.1986, 0.2876], ["O", 0.0064, 0.1176, 0.5492], ["O", 0.0845, 0.6619, 0.3768], ["O", 0.3873, 0.8164, 0.6825], ["Y", 0.6718, 0.5492, 0.1434], ["O", 0.5911, 0.4478, 0.2815], ["Y", 0.1625, 0.1992, 0.647], ["O", 0.1786, 0.287, 0.8174], ["Al", 0.9255, 0.434, 0.4872], ["O", 0.8285, 0.9134, 0.0892], ["Y", 0.1461, 0.0223, 0.4484], ["O", 0.7753, 0.8045, 0.5588], ["Y", 0.8606, 0.1191, 0.4287], ["Y", 0.3922, 0.0185, 0.6776], ["O", 0.327, 0.0647, 0.8556], ["O", 0.0468, 0.8329, 0.585], ["O", 0.2771, 0.4131, 0.3056], ["O", 0.0472, 0.3963, 0.5847], ["O", 0.1993, 0.0109, 0.6398], ["Y", 0.9984, 0.9702, 0.1752], ["O", 0.8427, 0.2196, 0.0326], ["Y", 0.5761, 0.0945, 0.3639], ["Y", 0.7746, 0.7891, 0.9272], ["Y", 0.2225, 0.7698, 0.5808], ["O", 0.2136, 0.1985, 0.4294], ["O", 0.7577, 0.266, 0.8046], ["Y", 0.6028, 0.2282, 0.6854], ["O", 0.1091, 0.0748, 0.0542], ["O", 0.8343, 0.9431, 0.3449], ["O", 0.8227, 0.5423, 0.5278], ["O", 0.8565, 0.4854, 0.1396], ["Y", 0.1489, 0.4722, 0.7784], ["Y", 0.7333, 0.0797, 0.1227], ["Y", 0.9267, 0.7868, 0.4422], ["O", 0.3187, 0.663, 0.4231], ["O", 0.4009, 0.8099, 0.9452], ["Y", 0.3832, 0.2814, 0.4523], ["O", 0.5447, 0.2955, 0.8644], ["O", 0.2222, 0.5761, 0.6262], ["Y", 0.8691, 0.4948, 0.9395], ["O", 0.3112, 0.92, 0.1627], ["O", 0.3417, 0.6724, 0.1603], ["O", 0.7448, 0.5982, 0.8382], ["O", 1.0, 0.1436, 0.2786], ["O", 0.9289, 0.6742, 0.9787], ["Y", 0.471, 0.8262, 0.1298], ["Y", 0.9859, 0.6042, 0.2142], ["Y", 0.4949, 0.3073, 0.1387], ["O", 0.6252, 0.813, 0.7914], ["O", 0.7647, 0.1198, 0.6044], ["O", 0.4404, 0.4575, 0.4765], ["O", 0.4719, 0.632, 0.819], ["Y", 0.7021, 0.9496, 0.6692], ["Y", 0.9044, 0.3089, 0.2115], ["Y", 0.1701, 0.5058, 0.4432], ["Y", 0.0349, 0.2261, 0.9482], ["O", 0.6534, 0.7311, 0.0753], ["O", 0.6055, 0.1845, 0.045], ["O", 0.5418, 0.9725, 0.5089], ["O", 0.1101, 0.8508, 0.8866], ["O", 0.5529, 0.6591, 0.5627], ["O", 0.3258, 0.2696, 0.0667], ["O", 0.5619, 0.0583, 0.744], ["O", 0.8292, 0.315, 0.4844], ["O", 0.5738, 0.2478, 0.4895], ["Y", 0.2478, 0.9556, 0.9824], ["Y", 0.7236, 0.8231, 0.241], ["Al", 0.4765, 0.7835, 0.8096], ["Y", 0.7175, 0.6494, 0.6497], ["O", 0.2932, 0.8884, 0.4431], ["O", 0.0641, 0.3317, 0.1136], ["O", 0.7397, 0.1816, 0.2816], ["O", 0.3662, 0.2176, 0.6448], ["O", 0.594, 0.968, 0.2104], ["O", 0.4904, 0.499, 0.0613], ["Y", 0.0213, 0.9479, 0.7401], ["Y", 0.2226, 0.7854, 0.2775], ["O", 0.3446, 0.4544, 0.8236], ["Y", 0.3472, 0.6018, 0.9731], ["Y", 0.3572, 0.2552, 0.8749], ["Y", 0.5801, 0.4806, 0.8611], ["Y", 0.8944, 0.2497, 0.6808], ["O", 0.9957, 0.4438, 0.348], ["O", 0.6012, 0.4467, 0.6665], ["O", 0.8406, 0.6856, 0.2885], ["O", 0.6984, 0.4139, 0.9986]]}, "structure_after_r2scan": {"lattice_angstrom": [[11.813, -0.008, 0.182], [-0.008, 11.707, -0.046], [0.182, -0.046, 10.85]], "sites_fractional": [["Al", 0.0797, 0.7148, 0.9551], ["Y", 0.4535, 0.8005, 0.4731], ["Al", 0.7318, 0.2778, 0.9587], ["Y", 0.4158, 0.5502, 0.6392], ["Y", 0.6502, 0.4035, 0.4646], ["O", 0.5374, 0.7317, 0.2996], ["O", 0.8412, 0.9243, 0.8106], ["Y", 0.4266, 0.5559, 0.2948], ["O", 0.9826, 0.3858, 0.8384], ["O", 0.0015, 0.1456, 0.77], ["O", 0.0909, 0.7699, 0.1082], ["O", 0.158, 0.5873, 0.9415], ["O", 0.0633, 0.9053, 0.3232], ["Y", 0.2427, 0.2651, 0.2281], ["O", 0.4386, 0.2207, 0.2798], ["O", 0.0089, 0.1324, 0.5276], ["O", 0.0764, 0.6744, 0.373], ["O", 0.3858, 0.8254, 0.6909], ["Y", 0.692, 0.5593, 0.1556], ["O", 0.6021, 0.4495, 0.2772], ["Y", 0.1608, 0.1942, 0.6428], ["O", 0.1775, 0.2825, 0.8203], ["Al", 0.9259, 0.4369, 0.4744], ["O", 0.8236, 0.9032, 0.0948], ["Y", 0.1425, 0.0095, 0.4578], ["O", 0.7868, 0.7908, 0.5815], ["Y", 0.8516, 0.1104, 0.4223], ["Y", 0.3967, 0.0234, 0.6809], ["O", 0.3374, 0.0658, 0.8731], ["O", 0.0422, 0.8606, 0.5908], ["O", 0.2777, 0.4213, 0.3276], ["O", 0.0389, 0.4083, 0.5797], ["O", 0.1968, 0.0145, 0.6612], ["Y", 0.9945, 0.9495, 0.1486], ["O", 0.8593, 0.239, 0.0298], ["Y", 0.5543, 0.0924, 0.3535], ["Y", 0.7719, 0.7844, 0.9264], ["Y", 0.2054, 0.7851, 0.6348], ["O", 0.2295, 0.1815, 0.428], ["O", 0.7582, 0.3006, 0.8016], ["Y", 0.6096, 0.2252, 0.7005], ["O", 0.0796, 0.0244, 0.9819], ["O", 0.8167, 0.9311, 0.3761], ["O", 0.8098, 0.5219, 0.5227], ["O", 0.8726, 0.484, 0.1307], ["Y", 0.1493, 0.4668, 0.7831], ["Y", 0.7534, 0.0814, 0.1299], ["Y", 0.9279, 0.7961, 0.4498], ["O", 0.3183, 0.6538, 0.4276], ["O", 0.3999, 0.8014, 0.9455], ["Y", 0.388, 0.2863, 0.4655], ["O", 0.5315, 0.3049, 0.8752], ["O", 0.2105, 0.591, 0.6396], ["Y", 0.8682, 0.4962, 0.9262], ["O", 0.3092, 0.9169, 0.1617], ["O", 0.3373, 0.6737, 0.1642], ["O", 0.741, 0.5992, 0.8377], ["O", 0.9285, 0.1132, 0.2257], ["O", 0.9351, 0.6744, 0.9576], ["Y", 0.4727, 0.8242, 0.1303], ["Y", 0.9833, 0.6139, 0.2057], ["Y", 0.5191, 0.3172, 0.1154], ["O", 0.6242, 0.8143, 0.7954], ["O", 0.7683, 0.1274, 0.6148], ["O", 0.4567, 0.4547, 0.4731], ["O", 0.4754, 0.6281, 0.8186], ["Y", 0.7071, 0.9486, 0.6741], ["Y", 0.922, 0.3126, 0.218], ["Y", 0.1642, 0.5275, 0.4475], ["Y", 0.0409, 0.2195, 0.9498], ["O", 0.6542, 0.73, 0.0787], ["O", 0.6382, 0.1883, 0.0386], ["O", 0.5202, 0.9713, 0.5039], ["O", 0.1342, 0.8143, 0.844], ["O", 0.5407, 0.6744, 0.5724], ["O", 0.3438, 0.2951, 0.0654], ["O", 0.5645, 0.0567, 0.7441], ["O", 0.8497, 0.3107, 0.4416], ["O", 0.566, 0.2398, 0.5017], ["Y", 0.2542, 0.9356, 0.9706], ["Y", 0.7128, 0.8266, 0.2547], ["Al", 0.481, 0.777, 0.8062], ["Y", 0.7044, 0.6395, 0.6428], ["O", 0.2736, 0.8741, 0.4586], ["O", 0.0853, 0.2891, 0.134], ["O", 0.7121, 0.1679, 0.299], ["O", 0.3592, 0.2131, 0.6533], ["O", 0.5949, 0.9657, 0.2014], ["O", 0.4903, 0.5084, 0.0674], ["Y", 0.0171, 0.961, 0.7731], ["Y", 0.2172, 0.7834, 0.2808], ["O", 0.3367, 0.4556, 0.8128], ["Y", 0.3475, 0.5956, 0.9758], ["Y", 0.3536, 0.2593, 0.8687], ["Y", 0.5837, 0.4808, 0.8644], ["Y", 0.8989, 0.2589, 0.6718], ["O", 0.0045, 0.461, 0.3356], ["O", 0.5987, 0.4533, 0.662], ["O", 0.8326, 0.686, 0.2791], ["O", 0.6983, 0.4187, 0.0117]]}, "run_times": ["r²SCAN and HSE06 on the channel's crystal in our DFT code (8 atoms): 44 s on 16 vCPUs (Intel Xeon).", "melt, quench and vibrations of the glass with PET-MAD, 6 runs (100 atoms): 1,407 to 1,757 s each on 4 vCPUs (AMD EPYC).", "r²SCAN relaxation of the glass in our DFT code, 6 runs (100 atoms): 154 to 314 s each on 16 vCPUs (AMD EPYC).", "levels of the glass in our DFT code, once with HSE06 and twice with dielectric-dependent PBE0, 6 runs (100 atoms): 286 to 358 s each on 16 vCPUs (AMD EPYC, Intel Xeon).", "melt and quench of the insulator on the channel with PET-MAD, 10 runs (229 atoms): 893 to 1,689 s each on 16 vCPUs (AMD EPYC).", "r²SCAN relaxation of the stack in our DFT code, 10 runs (229 atoms): 256 to 777 s each on 16 vCPUs (AMD EPYC, Intel Xeon)."]}